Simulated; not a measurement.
{"formula": "Sr2YAlTe5", "space_group": "Cmc2_1", "property": "self-trapping of a carrier as a small polaron", "of": {"carrier": "electron"}, "method": {"name": "r²SCAN+rVV10 supercell at one k-point, searched from several distortions in PBEsol, with the carrier's self-interaction avoided by taking its energy from an orbital of the distorted, neutral cell and its forces from a run with a twentieth of it", "program": "VASP 6.6.1, with our DFT code for the permittivities", "known_error": "In 34 cases in oxides and halides, of which only three were free holes, it agreed with measurement on whether a carrier traps itself."}, "notes": ["A starting distortion around a single atom was calculated for Y and Al, and for no other element.", "Only a few of the crystal's bonds and sites were distorted, so a trap elsewhere isn't ruled out.", "The values leave out spin–orbit coupling.", "The remaining notes are on the crystal's structure and ground state.", "The gap in r²SCAN+rVV10 is typically 20 to 30% too narrow, by our tests.", "With spin–orbit coupling a gap in r²SCAN+rVV10 is usually too narrow, so it needn't be nearer the real one than the gap without."], "structure": {"cell": {"a": 4.361, "b": 19.802, "c": 13.788}, "sites": [["Sr", "4a", 0, 0.1196, 0], ["Sr", "4a", 0, 0.1237, 0.3566], ["Y", "4a", 0, 0.2044, 0.6563], ["Al", "4a", 0, 0.4393, 0.255], ["Te", "4a", 0, 0.0429, 0.6451], ["Te", "4a", 0, 0.2945, 0.0046], ["Te", "4a", 0, 0.3124, 0.3172], ["Te", "4a", 0, 0.3554, 0.6767], ["Te", "4a", 0, 0.5014, 0.4177]], "relaxed_in": "r²SCAN+rVV10", "starting_structure": "a calculated one from the Alexandria database"}, "values": {"trapping_energy_eV": 0.0}, "ground_state": {"method": "r²SCAN+rVV10", "program": "our DFT code", "energy_above_hull_meV_per_atom": 9, "magnetic_order": "none"}, "notes_on_the_results": {"notes": ["The supercell has 54 atoms, and its images lie 11.9 Å apart. In that cell, at one mean-value k-point, away from Γ, VASP relaxed two starting distortions with PBEsol, in which none bound the electron, and then the likeliest of them with r²SCAN+rVV10. In r²SCAN+rVV10, at that k-point, the undistorted cell's lowest empty orbital is 58% on Y, 22% on Te, 11% on Al and 9% on Sr, counting only what lies within spheres about the atoms, which would miss much of it if it is s-like.", "No self-trapped electron was found. From the likeliest starting structure it spread too far to count as localised in both functionals, even when the forces that it exerts on the atoms were artificially increased. So the trapping energy is given as 0. A large polaron, wider than the cell, isn't ruled out."]}, "run_times": {"this_property": ["Our DFT code, r²SCAN single point, 2 runs (18 atoms): 27 s (20 k-points) and 69 s (80 k-points) on 4 vCPUs (AMD EPYC).", "Our DFT code, r²SCAN single point with band energies (18 atoms, 20 k-points, bands at 54 k-points): 29 s on 16 vCPUs (AMD EPYC).", "Our DFT code, r²SCAN single point with band energies, 2 runs (18 atoms, 20 k-points): 31 s (bands at 10 k-points) and 34 s (bands at 9 k-points) on 4 vCPUs (AMD EPYC).", "Our DFT code, r²SCAN DFPT Γ-point phonons, permittivity and Born charges with their ground state (18 atoms, 24 k-points, 162-point k-mesh for the density and further k-points of its own for the field's response): 4.7 min on 16 vCPUs (Intel Xeon).", "pydefect, finite-size charge corrections: 3 s on 4 vCPUs (AMD EPYC)."]}}